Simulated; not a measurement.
{"formula": "C12H15ClO3", "space_group": "P2_1", "property": "Bader charges", "method": {"name": "r²SCAN+rVV10, with Bader's analysis of the density", "program": "our DFT code", "known_error": "In our tests on over 100 crystals, our DFT code's and VASP's mean charges of an element differed by 0.01 e in the median, and by about 0.3 e at most, in perchlorates, where our DFT code's match a calculation with all the electrons."}, "notes": ["Sites are numbered by element in the order of the structure's list, and are given only where an element's atoms differ by 0.05 e or more.", "A Bader charge is not an oxidation state: in a salt it's usually smaller, and in an alloy it also counts how the atoms share the space.", "Our own script averages the atoms' charges, and gives any maximum of the density on a bond between two like atoms of a non-metal or metalloid to those atoms.", "The remaining notes are on the crystal's structure and ground state.", "In a crystal of molecules, the gap in r²SCAN+rVV10 was typically 35 to 45% narrower than by G₀W₀ in our tests."], "values": {"mean_charges_e": {"C": 0.23, "H": 0.08, "O": -1.23, "Cl": -0.24}, "charges_of_unlike_sites_e": {"C1": -0.04, "C2": 0.06, "C3": 0.02, "C4": 1.72, "C5": 0.96, "C6": 0.0, "C7": -0.07, "C8": -0.01, "C9": 0.06, "C10": -0.03, "C11": 0.05, "C12": 0.03, "H1": 0.0, "H2": 0.65, "H3": 0.09, "H4": 0.03, "H5": 0.02, "H6": 0.04, "H7": 0.07, "H8": 0.0, "H9": 0.02, "H10": 0.08, "H11": 0.01, "H12": 0.06, "H13": 0.03, "H14": 0.02, "H15": 0.04}, "mean_basin_volumes_Å3": {"C": 7.4, "H": 6.0, "O": 17.1, "Cl": 29.3}}, "structure": {"cell": {"a": 6.279, "b": 9.375, "c": 8.829, "beta": 90.4}, "sites": [["C", "2a", 0.0008, 0, 0.3774], ["C", "2a", 0.0572, 0.1475, 0.314], ["C", "2a", 0.1022, 0.145, 0.1437], ["C", "2a", 0.1704, 0.0611, 0.8275], ["C", "2a", 0.1849, 0.899, 0.3867], ["C", "2a", 0.2516, 0.2059, 0.3982], ["C", "2a", 0.2885, 0.9082, 0.0569], ["C", "2a", 0.304, 0.0635, 0.107], ["C", "2a", 0.3361, 0.0216, 0.9444], ["C", "2a", 0.3977, 0.9585, 0.4314], ["C", "2a", 0.4435, 0.1092, 0.3705], ["C", "2a", 0.4951, 0.1079, 0.2011], ["H", "2a", 0.0339, 0.6002, 0.9185], ["H", "2a", 0.042, 0.221, 0.7277], ["H", "2a", 0.0514, 0.5133, 0.5046], ["H", "2a", 0.0782, 0.7184, 0.668], ["H", "2a", 0.1296, 0.4492, 0.6847], ["H", "2a", 0.1207, 0.2556, 0.1065], ["H", "2a", 0.133, 0.8584, 0.0485], ["H", "2a", 0.2195, 0.2123, 0.5195], ["H", "2a", 0.2851, 0.3138, 0.3581], ["H", "2a", 0.4173, 0.8377, 0.0901], ["H", "2a", 0.3715, 0.5366, 0.822], ["H", "2a", 0.3969, 0.9632, 0.5559], ["H", "2a", 0.4181, 0.6505, 0.5675], ["H", "2a", 0.4556, 0.7156, 0.8324], ["H", "2a", 0.4801, 0.3813, 0.6003], ["O", "2a", 0.0564, 0.9742, 0.7651], ["O", "2a", 0.1622, 0.7699, 0.3662], ["O", "2a", 0.1636, 0.2, 0.8007], ["Cl", "2a", 0.407, 0.5296, 0.1382]], "relaxed_in": "r²SCAN+rVV10", "starting_structure": "a measured one from the Crystallography Open Database"}, "ground_state": {"method": "r²SCAN+rVV10", "program": "our DFT code", "energy_above_hull_meV_per_atom": 169, "magnetic_order": "none"}, "notes_on_the_results": {"notes": ["The remaining notes are on the crystal's structure and ground state.", "Its volume ends 7% smaller than in the measured structure from which it began. The calculation leaves out thermal and zero-point expansion."]}, "run_times": {"this_property": ["Our DFT code, r²SCAN+rVV10 single point with Bader charges (62 atoms, 72 k-points): 56 s on 16 vCPUs (Intel Xeon)."]}}